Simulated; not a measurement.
{"series": "Core levels of the products of the adsorption of the compounds MF3 on bare C54-TiSi₂(001)", "what_changes": "the central atom M", "about": "These values are gathered from the members' own records, and the series may have further members that aren't given here. A pair of members is compared in the methods that have both. The methods disagree on it if two put it in opposite orders, each by more than any stated margin, and it's otherwise too close to tell if one is within that margin. Signs are counted likewise. A percentage is null where the mean size is within the margin. Agreement between methods doesn't show that they're right.", "quantities": [{"quantity": "F 1s binding energy from the Fermi level, in eV", "methods_and_checks": ["Plane-wave PAW DFT in VASP 6.6.1, as the difference of total energies with and without a core hole, corrected on a surface for the hole's periodic images. Each functional takes the same structure, which r²SCAN+rVV10 in our DFT code relaxed, mostly from a learned potential's proposal. Each element's binding energies are tied to one measured line, so the functionals' agreement on their size shows little, and it's their changes between members that test them. The runs have a frozen core, and on our test molecules r²SCAN's 2p shifts of Al, Si, P and S were on average 6 to 7% larger than all-electron PySCF's, by up to 0.6 eV, and some metals' were off by as large a share or more. A small shift whose initial- and final-state parts nearly cancel can be off by a larger one. A member with unlike atoms of an element gives the sort that its note names. Unless the quantity names an element, that atom can be of another element from one member to the next, as the one that binds comes first. Outside metals each face has its own zero, its vacuum level, so a change of binding energy between faces includes that of their potentials, and spectra wouldn't show it as it stands. Members can differ in their site and coverage, and their own records have the known errors."], "members": [{"member": "NF3", "note": "1s of F, bonded to Ti of the surface; its sort is unchecked against measurements", "r²SCAN": 683.69, "RPBE": 683.65, "PBEsol": 683.74}, {"member": "ClF3", "note": "1s of F, bonded to Ti of the surface; its sort is unchecked against measurements", "r²SCAN": 683.69, "RPBE": 683.66, "PBEsol": 683.76}], "agreement": {"margin": 0.1, "all methods": {"on_each_member's_sign": {"agree": 2, "disagree": 0}, "on_each_pair's_order": {"agree": 0, "disagree": 0, "too_close_to_tell": 1}}, "RPBE against r²SCAN": {"on_each_member's_sign": {"agree": 2, "disagree": 0}, "on_each_pair's_order": {"agree": 0, "disagree": 0, "too_close_to_tell": 1}, "mean_difference": -0.035, "mean_absolute_difference_as_percent_of_the_mean_size": 0.0, "mean_absolute_difference_in_changes_between_members_as_percent_of_their_mean_size": null}, "PBEsol against r²SCAN": {"on_each_member's_sign": {"agree": 2, "disagree": 0}, "on_each_pair's_order": {"agree": 0, "disagree": 0, "too_close_to_tell": 1}, "mean_difference": 0.06, "mean_absolute_difference_as_percent_of_the_mean_size": 0.0, "mean_absolute_difference_in_changes_between_members_as_percent_of_their_mean_size": null}}}, {"quantity": "shift of the named atom's line from the free molecule's, in eV", "methods_and_checks": ["Plane-wave PAW DFT in VASP 6.6.1, as the difference of total energies with and without a core hole, corrected on a surface for the hole's periodic images. Each functional takes the same structure, which r²SCAN+rVV10 in our DFT code relaxed, mostly from a learned potential's proposal. Each element's binding energies are tied to one measured line, so the functionals' agreement on their size shows little, and it's their changes between members that test them. The runs have a frozen core, and on our test molecules r²SCAN's 2p shifts of Al, Si, P and S were on average 6 to 7% larger than all-electron PySCF's, by up to 0.6 eV, and some metals' were off by as large a share or more. A small shift whose initial- and final-state parts nearly cancel can be off by a larger one. A member with unlike atoms of an element gives the sort that its note names. Unless the quantity names an element, that atom can be of another element from one member to the next, as the one that binds comes first. Outside metals each face has its own zero, its vacuum level, so a change of binding energy between faces includes that of their potentials, and spectra wouldn't show it as it stands. Members can differ in their site and coverage, and their own records have the known errors."], "members": [{"member": "NF3", "note": "1s of F, bonded to Ti of the surface; counted from free NF3's F bonded to N; its sort is unchecked against measurements", "r²SCAN": -7.34, "RPBE": -7.29, "PBEsol": -7.18}, {"member": "ClF3", "note": "2p3/2 of Cl, bonded to Ti of the surface; counted from free ClF3's Cl bonded to 3 F; its sort is unchecked against measurements", "r²SCAN": -11.05, "RPBE": -10.82, "PBEsol": -10.68}], "agreement": {"margin": 0.1, "all methods": {"on_each_member's_sign": {"agree": 2, "disagree": 0}, "on_each_pair's_order": {"agree": 1, "disagree": 0}}, "RPBE against r²SCAN": {"on_each_member's_sign": {"agree": 2, "disagree": 0}, "on_each_pair's_order": {"agree": 1, "disagree": 0}, "mean_difference": 0.14, "mean_absolute_difference_as_percent_of_the_mean_size": 1.5, "mean_absolute_difference_in_changes_between_members_as_percent_of_their_mean_size": 4.9}, "PBEsol against r²SCAN": {"on_each_member's_sign": {"agree": 2, "disagree": 0}, "on_each_pair's_order": {"agree": 1, "disagree": 0}, "mean_difference": 0.265, "mean_absolute_difference_as_percent_of_the_mean_size": 2.9, "mean_absolute_difference_in_changes_between_members_as_percent_of_their_mean_size": 5.7}}}, {"quantity": "shift from the substrate's own line, of a surface atom that the species has changed, in eV", "methods_and_checks": ["Plane-wave PAW DFT in VASP 6.6.1, as the difference of total energies with and without a core hole, corrected on a surface for the hole's periodic images. Each functional takes the same structure, which r²SCAN+rVV10 in our DFT code relaxed, mostly from a learned potential's proposal. Each element's binding energies are tied to one measured line, so the functionals' agreement on their size shows little, and it's their changes between members that test them. The runs have a frozen core, and on our test molecules r²SCAN's 2p shifts of Al, Si, P and S were on average 6 to 7% larger than all-electron PySCF's, by up to 0.6 eV, and some metals' were off by as large a share or more. A small shift whose initial- and final-state parts nearly cancel can be off by a larger one. A member with unlike atoms of an element gives the sort that its note names. Unless the quantity names an element, that atom can be of another element from one member to the next, as the one that binds comes first. Outside metals each face has its own zero, its vacuum level, so a change of binding energy between faces includes that of their potentials, and spectra wouldn't show it as it stands. Members can differ in their site and coverage, and their own records have the known errors."], "members": [{"member": "NF3", "note": "2p3/2 of surface Ti bonded to 7 Si, and to F and N of the species; its sort is unchecked against measurements", "r²SCAN": 1.22, "RPBE": 1.15, "PBEsol": 1.15}, {"member": "ClF3", "note": "2p3/2 of surface Ti bonded to 8 Si, and to F of the species; its sort is unchecked against measurements", "r²SCAN": 1.2, "RPBE": 1.12, "PBEsol": 1.11}], "agreement": {"margin": 0.1, "all methods": {"on_each_member's_sign": {"agree": 2, "disagree": 0}, "on_each_pair's_order": {"agree": 0, "disagree": 0, "too_close_to_tell": 1}}, "RPBE against r²SCAN": {"on_each_member's_sign": {"agree": 2, "disagree": 0}, "on_each_pair's_order": {"agree": 0, "disagree": 0, "too_close_to_tell": 1}, "mean_difference": -0.075, "mean_absolute_difference_as_percent_of_the_mean_size": 6.2, "mean_absolute_difference_in_changes_between_members_as_percent_of_their_mean_size": null}, "PBEsol against r²SCAN": {"on_each_member's_sign": {"agree": 2, "disagree": 0}, "on_each_pair's_order": {"agree": 0, "disagree": 0, "too_close_to_tell": 1}, "mean_difference": -0.08, "mean_absolute_difference_as_percent_of_the_mean_size": 6.6, "mean_absolute_difference_in_changes_between_members_as_percent_of_their_mean_size": null}}}]}